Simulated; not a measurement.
{"formula": "GaZr4Se8", "space_group": "R-3m", "property": "optical response and colour of a metal", "method": {"name": "r²SCAN+rVV10", "program": "dft", "known_error": "In our tests on 21 metals, its reflectance near 633 nm missed the measured one by 4 percentage points in the median, but by 19 to 28 in copper, TiN and AuAl₂, and in an earlier test by 38 in VN."}, "notes": ["The spectrum is that of independent particles, without local fields or spin–orbit coupling. The free electrons' damping isn't calculated, but taken as 0.1 eV. The transitions between bands are smeared by 0.1 eV, and their lifetimes, which would smooth peaks and dips, are left out.", "A reflectance is a flat surface's at normal incidence, and the colour is that of its mirror reflection in daylight. They and ε are means over polarisations. The film is free-standing and has that mean ε, and the sunlight is AM1.5G. The sphere is far smaller than the wavelength, and a value for a range is a mean over photon energy.", "The lowest plasmon is taken as the first energy at which ε₁ rises through zero with an ε₂ under 2, or under 5 if that zero is sharp. The strongest peak of energy loss can lie far higher. Over 8 eV ε₁ often grazes zero, so the plasmon can be many eV wide, and another zero could have counted. Its energy hasn't been tested against measurement."], "structure": {"cell": {"a": 7.514, "c": 20.455}, "sites": [["Ga", "3a", 0, 0, 0], ["Zr", "3b", 0, 0, 0.5], ["Zr", "9d", 0.5, 0, 0.5], ["Se", "6c", 0, 0, 0.2444], ["Se", "18h", 0.1663, 0.8337, 0.5793]], "relaxed_in": "r²SCAN+rVV10", "starting_structure": "a calculated one from the Alexandria database"}, "values": {"unscreened_plasma_energy_of_free_electrons_eV": 2.12, "least_unscreened_plasma_energy_over_polarisations_eV": 0.84, "polarisation_of_plasmon_and_onset": "across c", "lowest_plasmon_eV": 18.37, "interband_onset_eV": null, "reflectance_percent": {"450 nm": 34, "550 nm": 45, "633 nm": 37, "650 nm": 36}, "permittivity_at_633_nm": {"ε1": 13, "ε2": 8.8}, "interband_ε2": {"0.5 eV": 9.8, "0.75 eV": 3.2, "1 eV": 2.1, "1.25 eV": 2.4, "1.5 eV": 3.0, "2 eV": 9.3, "3 eV": 6.3, "5 eV": 9.7}, "colour_CIELAB": {"L*": 71, "a*": -10, "b*": 9, "C*": 13}, "sunlight_absorbed_by_an_opaque_piece_percent": 65, "daylight_through_a_10_nm_film_percent": 32, "width_of_hyperbolic_range_eV": 0.21, "absorption_of_a_small_sphere_in_water_um2_per_um3": {"400 to 700 nm": 14, "700 to 1350 nm": 2.8}, "mean_interband_ε2_from_800_to_2500_nm": 3.2}, "ground_state": {"method": "r²SCAN+rVV10", "program": "dft", "energy_above_hull_meV_per_atom": 42, "magnetic_order": "none"}, "notes_on_the_results": {"notes": ["The free electrons' plasma energy is 2.12 eV (2.5 across c and 0.8 along c). The plasmon is given for light polarised across c, where the crystal conducts best. That polarisation's ε₁ first rises through zero at 0.87 eV, but with an ε₂ of 3.2 that is too damped to count as a plasmon. With such a loss a zero counts only if its width is under a fifth of its energy, and this one's width is 0.21 eV, which depends on the assumed damping. The lowest zero that is sharp, or has little loss, is the plasmon at 18.37 eV.", "Up to 8 eV, the mean ε₂ of the transitions between bands has local peaks of 16 at 2.2 eV and 11 at 5.5 eV. For light polarised across c, the ε₂ of the transitions between bands is already over 1 at 0.3 eV, the lowest energy that is looked at, so no onset is given. A clear window, in which it stays under 1 just above the plasmon, is looked for only where the plasmon lies under 5 eV.", "At 633 nm, by axis, ε is 15 + 11i across c and 9.3 + 4.0i along c. Depending on the polarisation, it reflects 41% across c and 28% along c, a contrast of 13 points.", "Between 0.5 and 5 eV, a small sphere of it in water absorbs with its most prominent peak at 0.79 eV, where its cross-section for each volume is 14 μm² per μm³ and ε is −2.8 + 4.1i for the polarisation that absorbs most. By 5 eV that cross-section has risen further, to 29. The sphere's plasmon needs ε₁ near −3.5 and a small ε₂.", "From 0.53 eV to 0.74 eV the crystal is hyperbolic: ε₁ is negative for one polarisation and positive for another, and in both larger in size than ε₂. The loss matters least at 0.60 eV, where ε is −14 + 9.4i across c and 6.6 + 4.2i along c. Its lower end is set by the positive ε₁, and just beyond it ε is 5.4 + 5.5i along c. Its upper end is set by the negative ε₁, and just beyond it ε is −4.5 + 4.7i across c."]}, "run_times": {"this_property": ["r²SCAN+rVV10 single point with independent-particle optics (13 atoms, 6×6×6 k-mesh, 209 bands, k·p interpolation between the k-points): 42 s on 16 vCPUs (AMD EPYC)."]}}